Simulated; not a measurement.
{"material": "GaN with Sc on 25% of the cation sites, as a (0001) film at +3% biaxial strain", "series": ["GaN with n Sc on cation sites, in a cell of 48 formula units, as a film at +3% strain: the number n changes", "GaN with 12 Sc on cation sites, in a cell of 48 formula units, as a film: the strain changes"], "method": "Plane-wave PAW DFT in our DFT code, with static nuclei, in a neutral periodic cell of 48 formula units, Ga36Sc12N48. Structures were searched with the learned potential PET-MAD, which also proposed the steps, and relaxed on r²SCAN+rVV10's forces at the k-point (¼, ¼, ¼). Values in r²SCAN, PBEsol and LDA are each relaxed again in that functional, on its own lattice, and HSE06's are single points on the r²SCAN+rVV10 structures. Energies, gaps and charges are taken on four k-points that include Γ, after a search for lower electronic states, which also tries spin in the main method, and in the others if the gap is narrow. A gap is between the last filled and the first empty level there, a defect's included. The smooth cutoff is centred at 570 eV, or 510 eV in HSE06. The film is a bulk cell with no surfaces, whose plane is held at this strain from the same composition's stress-free wurtzite phase (positive is tensile). Its height is free. The cations are in one fixed quasi-random arrangement. Coordinations are Hoppe's effective ones, with their weighted bond lengths. The layered structure is the wurtzite's own cell, relaxed with each column's mean buckling held at zero, so it needn't be a minimum. Two cells' levels are lined up by the mean electrostatic potential at their N atoms. There is no vibrational, surface or interface energy.", "known_errors": ["The checks against measurements give mean differences, for r²SCAN+rVV10 unless another method is named. Our marks were set beforehand. A value's is in brackets, and changes between compositions or stresses have to be within 50% of their size, with 80% going the right way.", "The lattice constant a, against AlScN and GaScN films: 0.8% off on 13 values (mark 1%); the changes are 31% off; 9 of 9 go the right way. This met our marks.", "The ratio c/a, against AlScN, AlBN, GaScN and ZnMgO films: 0.9% off on 20 values (mark 1.5%); the changes are 33% off; 12 of 12 go the right way. This met our marks.", "The HSE06 gap, against AlScN, AlBN, AlYN and ZnMgO films: 12% off on 13 values (mark 10%); the changes are 39% off; 7 of 8 go the right way. This missed our marks.", "The dopant's share past which rock salt is lower than wurtzite, against where it first appears in films: 33% off on 4 values (mark 25%). This missed our marks. It's 49% against 35 to 40% in AlScN, 37% against 58% in ZnMgO, and 19% against 30% in AlCrN.", "Other dopants weren't checked, nor the effects of vacancies or strain.", "VASP's r²SCAN+rVV10 differs by 1% on 7 energies (of 339 meV per formula unit on average).", "In undoped crystals, on 33 energies (of 350 meV per formula unit on average), the differences from the RPA are 3% for r²SCAN+rVV10, 5% for r²SCAN, 9% for PBEsol, 6% for LDA and 4% for HSE06.", "A doped cell's stress-free phases are searched twice, the second time harder. So a lower form may remain.", "Another quasi-random arrangement of the dopants changed 36 energies between phases by 5% on average, and 27 meV per formula unit at most."], "energy_over_the_wurtzite_phase_meV_per_formula_unit": {"layered hexagonal (held flat)": {"r²SCAN+rVV10": 237.3, "r²SCAN": 245.4, "PBEsol": 219.6, "LDA": 224.3, "HSE06": 249.4, "methods_agree_on_the_sign": "yes"}}, "lowest_of_these": {"r²SCAN+rVV10": "wurtzite", "r²SCAN": "wurtzite", "PBEsol": "wurtzite", "LDA": "wurtzite", "HSE06": "wurtzite"}, "changes": {"from": "GaN with Sc on 25% of the cation sites, as a (0001) film at 0% biaxial strain", "the layered hexagonal (held flat) phase's energy over the wurtzite phase's, in meV per formula unit": {"r²SCAN+rVV10": -147.8, "r²SCAN": -140.3, "PBEsol": -143.3, "LDA": -152.3, "HSE06": -142.8, "methods_agree_on_the_sign": "yes"}, "the wurtzite phase's gap, in eV": {"r²SCAN+rVV10": -0.47, "r²SCAN": -0.46, "PBEsol": -0.45, "LDA": -0.47, "HSE06": -0.5, "methods_agree_on_the_sign": "yes"}, "the wurtzite phase's last filled and first empty levels, in eV": {"HSE06": [0.28, -0.21]}}, "phases": {"wurtzite": {"search": "PET-MAD relaxed 17 starts, of which 17 kept this phase, and r²SCAN+rVV10 refined 1.", "r²SCAN+rVV10": {"a_A": 3.365, "c_A": 5.047, "c_over_a": 1.5, "mean_u": 0.3964, "least_and_most_buckling_of_a_column_A": [0.36, 0.58], "volume_per_cation_site_A3": 24.74, "by_element": {"Ga": {"coordination": 4.0, "bond_A": 1.979, "bader_charge_e": 1.64}, "Sc": {"coordination": 4.0, "bond_A": 2.107, "bader_charge_e": 1.91}, "N": {"coordination": 3.9, "bond_A": 2.004, "bader_charge_e": -1.71}}, "mean_stress_in_the_plane_GPa": 9.1}, "r²SCAN": {"a_A": 3.371, "c_A": 5.066}, "PBEsol": {"a_A": 3.366, "c_A": 5.049}, "LDA": {"a_A": 3.336, "c_A": 4.998}, "gap_eV": {"r²SCAN+rVV10": 2.36, "r²SCAN": 2.37, "PBEsol": 1.93, "LDA": 2.12, "HSE06": 3.16}}, "layered hexagonal (held flat)": {"r²SCAN+rVV10": {"a_A": 3.365, "c_A": 4.661, "c_over_a": 1.385, "mean_u": 0.5, "least_and_most_buckling_of_a_column_A": [0.0, 0.0], "volume_per_cation_site_A3": 22.86, "by_element": {"Ga": {"coordination": 3.5, "bond_A": 1.94, "bader_charge_e": 1.69}, "Sc": {"coordination": 4.5, "bond_A": 2.098, "bader_charge_e": 1.89}, "N": {"coordination": 3.7, "bond_A": 1.974, "bader_charge_e": -1.74}}, "mean_stress_in_the_plane_GPa": -5.7}, "r²SCAN": {"a_A": 3.371, "c_A": 4.688}, "PBEsol": {"a_A": 3.366, "c_A": 4.662}, "LDA": {"a_A": 3.336, "c_A": 4.614}, "gap_eV": {"r²SCAN+rVV10": 2.13, "r²SCAN": 2.1, "PBEsol": 1.68, "LDA": 1.91, "HSE06": 2.9}, "last_filled_and_first_empty_levels'_shifts_from_the_wurtzite_phase_eV": {"HSE06": [0.56, 0.3]}}}, "r²SCAN+rVV10_structure_of_the_wurtzite_phase": {"cell_A": [[10.095, 0.0, 0.0], [0.0, 11.657, 0.0], [0.0, 0.0, 10.093]], "fractional_positions": {"Ga": "0.9986 0.0036 0.0018; 0.1631 0.2511 0.0011; 0.9992 0.1635 0.2529; 0.1618 0.4128 0.2504; 0.9943 0.0005 0.5032; 0.1543 0.2532 0.5034; 0.9949 0.1695 0.7530; 0.1599 0.4174 0.7526; 0.0005 0.4998 0.0019; 0.0032 0.6703 0.2537; 0.1565 0.9169 0.2548; 0.9947 0.4982 0.5028; 0.1574 0.7523 0.5077; 0.9913 0.6643 0.7502; 0.1603 0.9207 0.7500; 0.3311 0.1728 0.2608; 0.5033 0.4089 0.2584; 0.5093 0.2476 0.5052; 0.3343 0.4973 0.0070; 0.5007 0.7486 0.9994; 0.5078 0.9199 0.2547; 0.5102 0.7510 0.5034; 0.5018 0.9132 0.7491; 0.8360 0.2477 0.0033; 0.6684 0.1611 0.2545; 0.6731 0.9977 0.5066; 0.8337 0.2500 0.5026; 0.6755 0.1659 0.7519; 0.8371 0.4176 0.7561; 0.6642 0.5010 0.0003; 0.8383 0.7490 0.0036; 0.8367 0.9187 0.2532; 0.6772 0.5016 0.5040; 0.8339 0.7502 0.5013; 0.6761 0.6705 0.7553; 0.8399 0.9148 0.7516", "Sc": "0.1577 0.7511 0.9872; 0.3295 0.0020 0.0047; 0.5008 0.2536 0.9948; 0.3327 0.9949 0.4820; 0.3277 0.1655 0.7342; 0.5047 0.4200 0.7365; 0.3307 0.6727 0.2441; 0.3278 0.4962 0.4840; 0.3338 0.6665 0.7391; 0.6721 0.9956 0.9898; 0.8349 0.4134 0.2408; 0.6686 0.6691 0.2409", "N": "0.9991 0.0024 0.1956; 0.1636 0.2481 0.1967; 0.9965 0.1642 0.4460; 0.1490 0.4113 0.4423; 0.9975 0.0049 0.6957; 0.1497 0.2562 0.6952; 0.9984 0.1685 0.9465; 0.1659 0.4175 0.9482; 0.0098 0.5074 0.1941; 0.1578 0.7581 0.1942; 0.9983 0.6643 0.4483; 0.1495 0.9120 0.4476; 0.9978 0.5007 0.6969; 0.1525 0.7544 0.7056; 0.9867 0.6574 0.9419; 0.1569 0.9256 0.9430; 0.3315 0.0031 0.2209; 0.5006 0.2451 0.2050; 0.3310 0.1790 0.4596; 0.5147 0.4124 0.4570; 0.3325 0.9874 0.6929; 0.5125 0.2432 0.7008; 0.3240 0.1721 0.9421; 0.4995 0.4270 0.9436; 0.3342 0.4887 0.2099; 0.4997 0.7626 0.1930; 0.3320 0.6786 0.4579; 0.5164 0.9123 0.4478; 0.3210 0.4938 0.6888; 0.5153 0.7510 0.6966; 0.3378 0.6610 0.9544; 0.4966 0.9081 0.9422; 0.6699 0.9993 0.1976; 0.8335 0.2377 0.1965; 0.6704 0.1625 0.4494; 0.8339 0.4147 0.4474; 0.6719 0.9986 0.7034; 0.8338 0.2527 0.6963; 0.6774 0.1701 0.9440; 0.8338 0.4150 0.9539; 0.6561 0.4940 0.1936; 0.8453 0.7565 0.1964; 0.6709 0.6649 0.4471; 0.8340 0.9158 0.4473; 0.6832 0.5088 0.6984; 0.8353 0.7528 0.6945; 0.6702 0.6681 0.9532; 0.8472 0.9093 0.9439"}}, "run_times": ["one phase's search with PET-MAD, and its r²SCAN+rVV10 relaxations in our DFT code, 2 runs (96 atoms): 131 to 198 s each on 4 vCPUs (AMD EPYC).", "one phase's r²SCAN+rVV10 relaxations in our DFT code as a clamped film, with starts and steps from PET-MAD (96 atoms): 229 s on 8 vCPUs (AMD EPYC).", "one route's r²SCAN+rVV10 relaxations and elastic bands in our DFT code, with starts and steps from PET-MAD (96 atoms): 1,088 s on 8 vCPUs (Intel Xeon).", "r²SCAN+rVV10 single points in our DFT code, with a search for lower electronic states and Bader charges (96 atoms): 1,549 s on 8 vCPUs (Intel Xeon).", "the phases, bands and saddle relaxed again in r²SCAN, in our DFT code, with steps from PET-MAD (96 atoms): 684 s on 8 vCPUs (Intel Xeon).", "r²SCAN single points in our DFT code, with a search for lower electronic states (96 atoms): 482 s on 8 vCPUs (Intel Xeon).", "the phases, bands and saddle relaxed again in PBEsol, in our DFT code, with steps from PET-MAD (96 atoms): 387 s on 8 vCPUs (Intel Xeon).", "PBEsol single points in our DFT code, with a search for lower electronic states (96 atoms): 88 s on 8 vCPUs (Intel Xeon).", "the phases, bands and saddle relaxed again in LDA, in our DFT code, with steps from PET-MAD (96 atoms): 635 s on 8 vCPUs (Intel Xeon).", "LDA single points in our DFT code, with a search for lower electronic states (96 atoms): 70 s on 8 vCPUs (AMD EPYC).", "HSE06 single points in our DFT code, with a search for lower electronic states (96 atoms): 895 s on 16 vCPUs (Intel Xeon)."]}